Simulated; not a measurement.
{"formula": "Pt", "space_group": "Fm-3m", "property": "dilute substitutional solute", "of": {"solute": "Ga"}, "method": {"name": "r²SCAN supercell, relaxed in a fixed cell and corrected for its strain", "program": "dft", "known_error": "In pure non-magnetic metals, plain r²SCAN missed 22 measured heats of solution by 0.13 eV on average and up to 0.5, 32 changes of volume by 0.6 Å³ and up to 3.8, with transition metals' the worst, and 18 bindings with a vacancy by 0.07 eV and up to 0.2, and all three heats at saturation were 0.3 to 0.7 eV too high."}, "notes": ["One atom of Ga took the place of one of Pt in a supercell of 48 atoms that repeats every 9.7 Å, and the atoms were relaxed in the fixed cell.", "No site between the atoms was calculated. Each relaxation kept its starting symmetry, so a lower form with less would have been missed. Zero-point motion and the entropy of vibrations are left out.", "The values leave out spin–orbit coupling."], "caution": "The crystal's structure or ground state is in some doubt; see the notes after the results.", "structure": {"cell": {"a": 3.94}, "sites": [["Pt", "4a", 0, 0, 0]], "relaxed_in": "r²SCAN", "starting_structure": "a measured one from the Crystallography Open Database"}, "values": {"replaces": "Pt", "heat_of_solution_from_its_element_eV": -1.81, "heat_of_solution_at_saturation_eV": 0.11, "change_of_volume_Å3_per_solute_atom": -1.3, "strongest_binding_with_a_neighbouring_vacancy_eV": 0.07}, "ground_state": {"method": "r²SCAN", "program": "dft", "energy_above_hull_meV_per_atom": 0, "magnetic_order": "none"}, "notes_on_the_results": {"notes": ["Its heat of solution is −1.81 eV, counted from α-Ga (space group Cmce), so dissolving it gives off heat. At saturation the heat is 0.11 eV, with a chemical potential, counted from the element at 0 K, of −1.92 eV for Ga, in equilibrium with solid Pt₃Ga from the Materials Project. The higher that is, the less dissolves.", "Relaxing moves the nearest atoms: 12 Pt by 0.04 Å inwards on average. By the cell's stress and the host's bulk modulus, each atom of Ga would shrink the crystal by 1.3 Å³, or 9% of a mean atom's volume. No moment was put on the solute.", "Its binding energy with a vacancy of Pt at 2.79 Å is 0.07 eV, so they attract. There the Ga moves 0.12 Å towards the empty site. That is counted from the solute and the vacancy in cells of their own, with every cell corrected for its strain.", "The remaining notes are on the crystal's structure and ground state.", "Learned potentials relaxed some other structures of this formula and put them higher, and DFT didn't calculate them, so one may still be lower."]}, "run_times": {"this_property": ["Choice of a supercell: 4 s on 16 vCPUs (AMD EPYC).", "r²SCAN single point, 3 runs (1 atom, 10,080 k-points): 39 to 46 s each on 4 vCPUs (AMD EPYC), summing to 2.1 min.", "r²SCAN single point, 6 runs: from 70 s (47 atoms, 3×3×3 k-mesh, spin-polarised) to 4.7 min (47 atoms, 210 k-points) on 16 vCPUs, summing to 16 min.", "r²SCAN relaxation in a fixed cell, 6 runs (3×3×3 k-mesh): from 29 s (48 atoms, 4 steps) to 96 s (47 atoms, 5 steps) on 16 vCPUs (AMD EPYC), summing to 5.0 min.", "Together these used 5.8 vCPU-hours.", "Its runs, timed or not, include those on the perfect crystal, but not any shared ones behind its elements' energies and its competing phases."]}}